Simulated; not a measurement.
{"formula": "SrLa2In2", "space_group": "P4/mbm", "property": "electric field gradients and quadrupole couplings", "method": {"name": "r²SCAN", "program": "dft", "known_error": "In our tests on 74 crystals, none a known magnet or with a U, 83 quadrupole couplings lay typically 10% from the measured ones, but small ones can be far off, and in four salts with nearly degenerate d orbitals Fe's Mössbauer splittings were mostly 1.6 to 3 times too large."}, "notes": ["The gradients are for atoms at rest. Vzz is the tensor's principal value of largest size. A coupling is the size of eQVzz/h, for the isotope's tabulated quadrupole moment Q (Stone, IAEA, INDC(NDS)-0833, 2021).", "Spin–orbit coupling is left out, which can move the gradients at and beside In. In our tests it moved some heavy elements' by next to nothing, and Bi's in Bi₂Se₃ by over half.", "The gradients are those of the magnetic state, whose order, uneven filling of the orbitals or slight distortion can give a site a gradient or an asymmetry that the structure's symmetry forbids. Where it makes a site's atoms differ, the largest is given. An NQR line leaves out the hyperfine field of that order, which would split it.", "The remaining notes are on the crystal's structure and ground state.", "r²SCAN can give a metal moments that are too large, or that the real one lacks, and can choose the wrong order."], "caution": "Some of these results are doubtful; see the notes after them.", "values": {"sites": {"Sr": {"Vzz_1e21_V_per_m2": 6.45, "asymmetry": 0.0, "isotope": "87Sr", "quadrupole_coupling_size_MHz": 47.6, "highest_NQR_line_MHz": 7.93}, "La": {"Vzz_1e21_V_per_m2": 11.3, "asymmetry": 0.18, "isotope": "139La", "quadrupole_coupling_size_MHz": 56.1, "highest_NQR_line_MHz": 12.0}, "In": {"Vzz_1e21_V_per_m2": -8.45, "asymmetry": 0.38, "Vzz_axis": "at right angles to c", "isotope": "115In", "quadrupole_coupling_size_MHz": 158, "highest_NQR_line_MHz": 26.0}}}, "structure": {"cell": {"a": 8.901, "c": 4.458}, "sites": [["Sr", "2a", 0, 0, 0], ["La", "4h", 0.1726, 0.6726, 0.5], ["In", "4g", 0.3792, 0.8792, 0]], "relaxed_in": "r²SCAN", "starting_structure": "a calculated one from the Alexandria database"}, "ground_state": {"method": "r²SCAN", "program": "dft", "energy_above_hull_meV_per_atom": 58, "magnetic_order": "ferromagnetic", "kind_of_order_is_decided_in_this_method": false}, "notes_on_the_results": {"notes": ["By Löwdin's projections, In's p orbital along the axis of Vzz holds 0.96 electrons, and the two across it 0.76 each on average. These counts move charge from anions to cations, so they compare only between sites with like neighbours, and to about 0.03 electron. In our tests an imbalance of under 0.2 electron followed the gradient poorly.", "At Sr and La, a coarser mesh of k-points may change the gradient by up to a quarter, or by 0.04 × 10²¹ V/m² where it is small."]}, "run_times": {"this_property": ["r²SCAN single point with electric field gradients, 2 runs (10 atoms, spin-polarised): 55 s (500 k-points) and 96 s (1,152 k-points) on 16 vCPUs (AMD EPYC).", "r²SCAN single point (10 atoms, 252 k-points, spin-polarised): 41 s on 16 vCPUs (AMD EPYC).", "Together these used 51 vCPU-minutes."]}}